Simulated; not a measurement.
{"formula": "CaHgSi", "space_group": "Cmcm", "property": "band gap", "method": {"name": "HSE06, without phonons or spin–orbit coupling", "program": "dft", "known_error": "In our tests HSE06 closed several narrow gaps, of up to 0.3 eV, and an optical one of 0.75 eV. A zero can also be false where the real crystal has a lower symmetry."}, "caution": "The crystal's structure or ground state is in some doubt; see the notes after the results.", "values": {"band_gap_eV": 0.0, "band_gap_with_spin_orbit_eV": null}, "structure": {"cell": {"a": 4.409, "b": 16.4, "c": 3.858}, "sites": [["Ca", "4c", 0, 0.0989, 0.25], ["Hg", "4c", 0, 0.288, 0.25], ["Si", "4c", 0, 0.4576, 0.25]], "relaxed_in": "r²SCAN", "starting_structure": "a calculated one from the Alexandria database"}, "ground_state": {"method": "r²SCAN", "program": "dft", "energy_above_hull_meV_per_atom": 15, "band_gap_eV": 0.0, "band_gap_with_spin_orbit_eV": 0.0, "magnetic_order": "none"}, "notes_on_the_results": {"notes": ["HSE06 with spin–orbit coupling wasn't run, since so plain a metal would have no gap with it either.", "The remaining notes are on the crystal's structure and ground state.", "Learned potentials relaxed some other structures of this formula and put them higher, and DFT didn't calculate them, so one may still be lower."]}, "run_times": {"this_property": ["HSE06 single point with band energies (6 atoms, 96 k-points, bands at 6 k-points): 24 s on 16 vCPUs (Intel Xeon)."]}}